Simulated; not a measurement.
{"formula": "Sr2Ge", "space_group": "Pnma", "property": "elastic stiffness", "method": {"name": "r²SCAN, from the stresses under strains of about 1% with the atoms relaxed, at 0 K", "program": "dft", "known_error": "In our tests of r²SCAN on semiconductors and insulators without moments, the bulk modulus was typically 6% from the measured one (167 crystals), and the shear modulus 4%, mostly too high (57)."}, "notes": ["The constants are the independent ones, in Voigt's notation, with x along a and y in the plane of a and b.", "The first three moduli are a polycrystal's, as Hill's means of Reuss's and Voigt's bounds, and they give the sound speeds and the Debye temperature. The hydrostatic bulk modulus is a single crystal's, in the limit of zero pressure. The minimum conductivity is Cahill's estimate of what vibrations alone would carry in the same solid fully disordered, at high temperature, and isn't the crystal's.", "An elastically stable crystal can still have unstable vibrations."], "values": {"bulk_modulus_GPa": 30.0, "shear_modulus_GPa": 18.2, "young_modulus_GPa": 45.4, "poisson_ratio": 0.25, "elastically_stable": true, "elastic_constants_GPa": {"C11": 46.0, "C12": 16.2, "C13": 17.9, "C22": 57.0, "C23": 22.8, "C33": 55.5, "C44": 15.3, "C55": 17.0, "C66": 26.8}, "density_g_per_cm3": 4.07, "hydrostatic_bulk_modulus_GPa": 29.7, "bulk_modulus_bounds_GPa": [29.7, 30.3], "shear_modulus_bounds_GPa": [17.8, 18.6], "universal_anisotropy_index": 0.25, "bulk_over_shear_modulus": 1.65, "young_moduli_along_x_y_z_GPa": [38.6, 45.7, 43.2], "linear_compressibilities_along_x_y_z_per_TPa": [14.7, 9.63, 9.31], "longitudinal_sound_speed_km_per_s": 3.65, "transverse_sound_speed_km_per_s": 2.11, "mean_sound_speed_km_per_s": 2.34, "debye_temperature_K": 216, "minimum_lattice_thermal_conductivity_W_per_m_K": 0.42}, "structure": {"cell": {"a": 8.161, "b": 5.166, "c": 9.586}, "sites": [["Sr", "4c", 0.018, 0.25, 0.1737], ["Sr", "4c", 0.1502, 0.25, 0.5793], ["Ge", "4c", 0.2533, 0.25, 0.8994]], "relaxed_in": "r²SCAN", "starting_structure": "a measured one from the Crystallography Open Database"}, "ground_state": {"method": "r²SCAN", "program": "dft", "energy_above_hull_meV_per_atom": 0, "magnetic_order": "none"}, "notes_on_the_results": {"notes": ["The remaining notes are on the crystal's structure and ground state.", "At its size, the gap in r²SCAN is typically 20 to 40% too narrow, by our tests, and can be under half the real one."]}, "run_times": {"this_property": ["r²SCAN relaxation in a fixed cell for the elastic constants, 7 runs (12 atoms, 144 k-points): from 18 s (3 steps) to 28 s (4 steps) on 16 vCPUs (AMD EPYC), summing to 2.7 min."]}}